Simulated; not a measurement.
{"formula": "RbTlTiO3", "space_group": "Cmcm", "property": "refractive index and optical absorption", "method": {"name": "r²SCAN by independent particles, moved to HSE06's gap, without excitons, local fields, phonons or spin–orbit coupling", "program": "dft", "known_error": "In our tests on 54 crystals with direct gaps over 1.2 eV, it missed the refractive index measured below the gap by 3% on average, while Abbe numbers were about a quarter too high, and absorption near the edge was often only half the measured."}, "notes": ["If p, d or f levels of Tl form a band edge, spin–orbit coupling mixes them, which can brighten a weak or forbidden transition, though not one that parity forbids, and can shrink the spread between polarisations.", "The onsets share the error of HSE06's gap. In our tests on 35 oxides of early transition metals to which it gave over 4 eV, HSE06's gap was always wider than the measured one, mostly an edge of absorption, by 1.0 eV on average.", "Coordinates of k are in the reciprocal axes of the conventional cell.", "The remaining notes are on the crystal's structure and ground state.", "In a wide-gap oxide of Ti, V, Nb, Ta, Mo or W, the gap in r²SCAN is typically 0 to 15% below the measured edge of absorption, by our tests."], "caution": "Some of these results are doubtful; see the notes after them.", "values": {"refractive_index_at_long_wavelengths": 1.99, "electronic_permittivity": 3.95, "refractive_index_at_589_nm": 2.05, "refractive_index_at_589_nm_by_polarisation": {"along a": 2.06, "along b": 2.06, "along c": 2.02}, "birefringence_at_long_wavelengths": 0.036, "birefringence_at_589_nm": 0.036, "abbe_number": 22, "onset_of_direct_absorption_at_1_per_μm_eV": 4.34, "onset_above_band_gap_eV": 0.19, "onset_of_direct_absorption_at_10_per_μm_eV": 4.65, "direct_absorption_at_589_nm_per_μm": 0, "efficiency_of_an_ideal_solar_cell_0.5_μm_thick_by_direct_absorption_percent": 0.0}, "structure": {"cell": {"a": 5.664, "b": 15.044, "c": 5.398}, "sites": [["Rb", "4c", 0, 0.2454, 0.25], ["Tl", "4c", 0, 0.5901, 0.25], ["Ti", "4c", 0, 0.9557, 0.25], ["O", "4c", 0, 0.8398, 0.25], ["O", "8e", 0.2214, 0, 0]], "relaxed_in": "r²SCAN", "starting_structure": "a calculated one, made by putting other elements into a structure from the Materials Project or the Crystallography Open Database and relaxing it with the learned potential PET-OMat"}, "ground_state": {"method": "r²SCAN", "program": "dft", "energy_above_hull_meV_per_atom": 17, "magnetic_order": "none"}, "notes_on_the_results": {"notes": ["Every transition is moved up by 0.69 eV, which makes the least direct gap 4.29 eV, as in HSE06. The band gap in HSE06 is 4.15 eV, and without phonons nothing is absorbed between the two.", "The transition across r²SCAN's least direct gap, at a point near k = (0.48, 0.11, 0), is weak: its Kane energy 2|p|²/m is 0.10 eV, as a mean over polarisations (0.00 along a, 0.31 along b and 0.00 along c). The first transition at that point whose mean Kane energy is 1 eV or more lies 0.54 eV higher.", "Some polarisation reaches 1 per μm at 4.29 eV, and at 4.64 eV all of them do, a spread of 0.34 eV. By axis, it is first reached at 4.40 eV along a, 4.29 eV along b and 4.64 eV along c.", "Up to 11 eV, the mean ε₂, smoothed by 0.1 eV, has peaks of 3.1 at 4.9 eV, 4.4 at 5.9 eV, 6.7 at 7.4 eV and 6.2 at 8.2 eV.", "Spin–orbit coupling, which is left out, narrows the least direct gap by 0.10 eV, and may move the onsets by as much."]}, "run_times": {"this_property": ["HSE06 single point with band energies (12 atoms, 24 k-points, bands at 4 k-points): 20 s on 16 vCPUs (Intel Xeon).", "r²SCAN single point with independent-particle optics (12 atoms, 80 k-points, 40-point k-mesh for the optics, 108 bands, k·p interpolation between the k-points): 77 s on 4 vCPUs (Intel Xeon).", "r²SCAN single point with independent-particle optics (12 atoms, 80 k-points, 1 k-point for the optics, 35 empty bands): 22 s on 4 vCPUs (Intel Xeon).", "Together these used 12 vCPU-minutes."]}}